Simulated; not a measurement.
{"formula": "YbPdSn", "space_group": "P-62m", "property": "surface energy and work function", "of": {"face": "(1 0 -1 0)", "terminations": ["YbPdSn, with Sn at 1.75 Å beneath it as cut", "Sn, with Pd at 0.46 Å beneath it as cut"]}, "method": {"name": "r²SCAN on a slab", "program": "dft", "known_error": "In our r²SCAN tests, work functions were 0.2 eV too low on average and up to 0.7 (37 faces of 16 crystals), and five elements' mean surface energies within 21% of measurement; compounds' are untested."}, "notes": ["The surface stress is rough: in our test on one face of a metal, it went from 0.8 to 1.9 N/m with the mesh and the thickness.", "The slab's two sides differ, so its energy and stress are their means, and any pair of numbers is in the order of the terminations.", "The slab is bare and stoichiometric. A learned potential (PET-OMat) chose its cut and starting positions, from which r²SCAN relaxed it, with its middle held. A reconstruction may have been missed, and no other thickness was tried.", "The values leave out spin–orbit coupling.", "The remaining notes are on the crystal's structure and ground state.", "A real form can lie above another if it is made at high pressure or temperature. DFT can also misrank two forms, as r²SCAN puts rutile above anatase, and hcp Co above bcc.", "r²SCAN binds trivalent Yb too weakly, by about 0.6 eV for each Yb atom beyond its usual error, and divalent YbCl₂ by 0.4, in our tests against measurement. It also puts Yb's filled 4f levels too high, which narrows the gap of a compound of divalent Yb or closes it."], "caution": "The crystal's structure or ground state is in some doubt; see the notes after the results.", "structure": {"cell": {"a": 7.631, "c": 3.859}, "sites": [["Yb", "3f", 0.4035, 0, 0], ["Pd", "1a", 0, 0, 0], ["Pd", "2d", "1/3", "2/3", 0.5], ["Sn", "3g", 0.7359, 0, 0.5]], "relaxed_in": "r²SCAN", "starting_structure": "a calculated one from the Materials Project", "slab": {"atoms": 18, "thickness_A": 13.2, "surface_cell": {"a": 3.86, "b": 7.63, "gamma": 90.0}}}, "values": {"mean_surface_energy_J_per_m2": 1.12, "work_function_eV": [3.78, 4.39], "mean_tensile_surface_stress_averaged_over_directions_N_per_m": 0.9, "outer_atoms_move_out_from_slab_middle_A": [{"Sn": 0.14, "Pd": -0.22, "Yb": -0.1}, {"Sn": 0.06}]}, "ground_state": {"method": "r²SCAN", "program": "dft", "energy_above_hull_meV_per_atom": 19, "magnetic_order": "none"}, "notes_on_the_results": {"notes": ["The cut breaks 13.6 Yb–Sn (3.33 Å), 10.2 Pd–Sn (2.79 to 2.84 Å) and 10.2 Yb–Pd (3.02 to 3.08 Å) bonds per nm², for the two new faces together.", "Another cut of this face gives 1.11 J/m².", "The remaining notes are on the crystal's structure and ground state.", "The crystal lies 19 meV per atom above another structure of this formula, one from the Materials Project in space group Pnma.", "Spin–orbit coupling takes the ground state's density of states at the Fermi level from 1.07 to 2.15 per eV per atom. So large a change may come from a sharp peak, and is then unreliable."]}, "run_times": {"this_property": ["The learned potential PET-OMat, first guess at the structure, which DFT may not use (9 atoms): 10 s on 4 vCPUs (AMD EPYC).", "The learned potential PET-OMat, screening and relaxations of candidate slabs, 3 runs (at most 112 atoms): from 38 s (1 face) to 2.7 min (11 faces) on 16 vCPUs, summing to 4.1 min.", "r²SCAN relaxation in a fixed cell, 5 runs (cell with vacuum): from 24 s (27 atoms, 25 k-points, 6 steps) to 6.5 min (72 atoms, 15 k-points, 5 steps) on 16 vCPUs, summing to 15 min.", "r²SCAN single point, 7 runs: from 75 s (36 atoms, 49 k-points, cell with vacuum) to 8.3 min (72 atoms, 28 k-points, cell with vacuum) on 16 vCPUs, summing to 17 min.", "r²SCAN single point, 3 runs (9 atoms): from 44 s (1,088 k-points) to 2.7 min (1,176 k-points) on 4 vCPUs (Intel Xeon), summing to 5.8 min.", "Together these used 10 vCPU-hours.", "These runs were for 5 cuts of its faces together."]}}